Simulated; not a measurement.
{"formula": "PtSn4", "space_group": "P4/nbm", "property": "electric field gradients and quadrupole couplings", "method": {"name": "r²SCAN", "program": "dft", "known_error": "These runs use's own PAW data, which differ from the ground state's."}, "notes": ["The gradients are for atoms at rest. Vzz is the tensor's principal value of largest size.", "Spin–orbit coupling is left out, which can move the gradients at and beside Pt and Sn. In our tests it moved some heavy elements' by next to nothing, and Bi's in Bi₂Se₃ by over half.", "We haven't compared a gradient at Pt with measurement, so the known error doesn't cover it.", "The remaining notes are on the crystal's structure and ground state.", "r²SCAN puts grey tin, the reference for Sn, about 0.1 eV per atom too far below white tin, the metal (against the real difference in Mehl et al., arXiv:2010.07168). So a metal's formation energy can be about 0.1 eV too high for each Sn atom, as our fit to measured intermetallics also finds, with a wide scatter. That changes its energy above the hull only where elemental Sn is a competing phase."], "caution": "Some of these results are doubtful; see the notes after them.", "structure": {"origin_choice": 2, "cell": {"a": 6.486, "c": 5.704}, "sites": [["Pt", "2a", 0.25, 0.25, 0], ["Sn", "8m", 0.0788, 0.9212, 0.2558]], "relaxed_in": "r²SCAN", "starting_structure": "a calculated one from the Alexandria database"}, "values": {"sites": {"Pt": {"Vzz_1e21_V_per_m2": 6.0, "asymmetry": 0.0, "Vzz_axis": "along c"}, "Sn": {"Vzz_1e21_V_per_m2": -4.98, "asymmetry": 0.3}}}, "ground_state": {"method": "r²SCAN", "program": "dft", "energy_above_hull_meV_per_atom": 71, "magnetic_order": "none"}, "notes_on_the_results": {"notes": ["By Löwdin's projections in the DFT code, Pt's d orbitals hold 9.02 electrons, and dxy + dx²−y² − (dxz + dyz)/2 − dz² is −0.09, with z along the axis of Vzz. These counts move charge from anions to cations, so they compare only between sites with like neighbours, and to about 0.03 electron. A positive imbalance makes Vzz more positive, but uneven p orbitals, which aren't counted, often outweigh it.", "The gradient at Pt is what is left of large parts that cancel.", "At Sn, a coarser mesh of k-points may change the gradient by up to a quarter, or by 0.04 × 10²¹ V/m² where it is small.", "The remaining notes are on the crystal's structure and ground state.", "Another structure of this formula, a measured one (COD 1522862) in space group Ccce, lies 28 meV per atom below the crystal."]}, "run_times": {"this_property": ["r²SCAN single point with electric field gradients (10 atoms, 1,620 k-points): 44 s on 4 vCPUs (Intel Xeon).", "r²SCAN single point with electric field gradients on a coarser k-mesh as a check (10 atoms, 768 k-points): 31 s on 4 vCPUs (Intel Xeon).", "r²SCAN single point (10 atoms, 360 k-points): 19 s on 4 vCPUs (AMD EPYC).", "Together these used 6.3 vCPU-minutes."]}}